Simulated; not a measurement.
{"formula": "Zn2In2O5", "space_group": "R3m", "property": "surface energy and band edges", "of": {"face": "(1 0 -1 1)", "terminations": ["half a plane of Zn, with O at 0.17 Å and In at 1.25 Å beneath it as cut", "half a plane of Zn, with O at 0.24 Å, Zn at 0.47 Å, O at 0.64 Å and O at 1.04 Å beneath it as cut"]}, "method": {"name": "r²SCAN on a slab", "program": "dft"}, "notes": ["The cut leaves half of one plane on each side, and a face that ends in a whole plane can have very different values.", "The slab's two sides differ, so its energy and stress are their means, and any pair of numbers is in the order of the terminations.", "The slab is bare and stoichiometric. A learned potential (PET-OMat) chose its cut.", "The remaining notes are on the crystal's structure and ground state.", "The gap of an oxide of Zn, Cd, In or tetravalent Sn in r²SCAN is often half the real one."], "caution": "Some of these results are doubtful; see the notes after them.", "values": {"mean_surface_energy_J_per_m2": null, "ionisation_energy_eV": null, "electron_affinity_eV": null}, "structure": {"cell": {"a": 3.433, "c": 34.108}, "sites": [["Zn", "3a", 0, 0, 0], ["Zn", "3a", 0, 0, 0.1592], ["In", "3a", 0, 0, 0.4132], ["In", "3a", 0, 0, 0.5793], ["O", "3a", 0, 0, 0.0805], ["O", "3a", 0, 0, 0.2165], ["O", "3a", 0, 0, 0.3495], ["O", "3a", 0, 0, 0.4772], ["O", "3a", 0, 0, 0.9429]], "relaxed_in": "r²SCAN", "starting_structure": "a calculated one from the Alexandria database", "slab": {"atoms": 108, "thickness_A": 17.8, "surface_cell": {"a": 6.87, "b": 11.54, "gamma": 98.6}}}, "ground_state": {"method": "r²SCAN", "program": "dft", "energy_above_hull_meV_per_atom": 94, "magnetic_order": "none"}, "notes_on_the_results": {"notes": ["As cut, the slab has an electric field inside, from a polar cut or from charge that passes between its sides, and it wasn't relaxed. Another termination of this face needn't have one. Such a field tilts a slab's levels, and makes its energy depend on its thickness. So its figures are unreliable, and none is given as a value.", "The cut breaks 7.7 In–O (1.98 to 2.23 Å) and 7.7 Zn–O (1.95 to 2.06 Å) bonds per nm², besides 1.3 Zn–O (2.75 Å) contacts, for the two new faces together."], "on_the_method": {"known_error": "None applies, since it gives no value."}}, "run_times": {"this_property": ["The learned potential PET-OMat, first guess at the structure, which DFT may not use (9 atoms): 11 s on 4 vCPUs (AMD EPYC).", "The learned potential PET-OMat, screening and relaxations of candidate slabs, 5 runs (at most 128 atoms): from 41 s (1 face) to 8.2 min (13 faces) on 16 vCPUs (AMD EPYC), summing to 14 min.", "r²SCAN relaxation in a fixed cell, 5 runs (cell with vacuum): from 32 s (54 atoms, 6 k-points, 5 steps) to 3.6 min (81 atoms, 33 k-points, 3 steps) on 16 vCPUs (Intel Xeon), summing to 9.0 min.", "r²SCAN single point, 17 runs: from 14 s (18 atoms, 256 k-points, cell with vacuum) to 6.4 min (108 atoms, 40 k-points, cell with vacuum) on 16 vCPUs, summing to 32 min.", "r²SCAN single point, 9 runs: from 11 s (9 atoms, 108 k-points) to 97 s (9 atoms, 1,536 k-points) on 4 vCPUs (Intel Xeon), summing to 4.0 min.", "r²SCAN single point with band energies, 2 runs (81 atoms, cell with vacuum): 2.5 min (8 k-points, bands at 22 k-points) and 3.1 min (64 k-points, bands at 29 k-points) on 16 vCPUs.", "r²SCAN single point with band energies, 2 runs (9 atoms, bands at 1 k-point): 7 s (100 k-points) and 9 s (128 k-points) on 4 vCPUs (Intel Xeon).", "HSE06 single point with band energies (9 atoms, 128 k-points, bands at 1 k-point): 21 s on 16 vCPUs (Intel Xeon).", "HSE06 single point, 2 runs (54 atoms, cell with vacuum): 2.5 min (6 k-points) and 7.6 min (12 k-points) on 16 vCPUs (Intel Xeon).", "Together these used 19 vCPU-hours.", "These runs were for 6 cuts of its faces together."]}}